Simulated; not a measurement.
{"formula": "La6FePd2", "space_group": "P2_1/c", "property": "a calculation that gave no result", "of": {"calculation": "a Mössbauer calculation", "settings": {"element": "Fe"}}, "method": {"name": "a Mössbauer calculation, for the crystal as relaxed in r²SCAN", "program": "dft"}, "notes": ["The remaining notes are on the crystal's structure and ground state.", "r²SCAN puts the magnetic metals Cr, Fe and Co too low in energy beside many of their compounds, so one that has been made can seem unstable, most of all where that element is among its competing phases.", "r²SCAN can give a metal moments that are too large, or that the real one lacks, and can choose the wrong order."], "caution": "The crystal's structure or ground state is in some doubt; see the notes after the results.", "structure": {"cell": {"a": 6.9, "b": 7.581, "c": 12.197, "beta": 120.74}, "sites": [["La", "4e", 0.1012, 0.0423, 0.2468], ["La", "4e", 0.2407, 0.6841, 0.0692], ["La", "4e", 0.367, 0.1722, 0.0594], ["Fe", "2a", 0, 0, 0], ["Pd", "4e", 0.3212, 0.1111, 0.7674]], "relaxed_in": "r²SCAN", "starting_structure": "a calculated one from the Alexandria database"}, "ground_state": {"method": "r²SCAN", "program": "dft", "energy_above_hull_meV_per_atom": 110, "magnetic_order": "ferromagnetic", "kind_of_order_is_decided_in_this_method": false}, "notes_on_the_results": {"notes": ["The electrons settled in another state when they were calculated again.", "The remaining notes are on the crystal's structure and ground state.", "The magnetic order is undecided, since the lowest states are too close to rank with confidence."]}, "run_times": {"this_calculation": ["r²SCAN single point with electric field gradients, 2 runs (18 atoms, 360 k-points, spin-polarised): 9.0 to 13 min each on 16 vCPUs (AMD EPYC)."]}}